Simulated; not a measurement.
{"film": "amorphous SnO₂", "defect": "an oxygen vacancy", "series": "Oxygen vacancies in amorphous SnO₂, from site to site", "method": "Plane-wave PAW DFT in our DFT code, at the one k-point (¼, ¼, ¼) and at the film's own fixed lattice. r²SCAN found the structures, with the middle of a smooth cutoff at 330 eV in the searches and then at 540 eV. HSE06, DD-PBE0 and HISS are single points at those structures, at 510 eV. DD-PBE0 has 1/ε∞ = 0.259 of exact exchange, by the film's calculated ε∞, and HISS is a double range-separated hybrid. An even number of electrons was relaxed without spin, and then tested for a lower magnetic state in r²SCAN, but in the hybrids only at saddles with a narrow gap. \"HSE06, relaxed\" is no single point, but has each structure converged again in HSE06. At each charge DFT relaxed starting structures about the site, and for a full shell that stayed there a learned potential proposed more. The lowest form at the site was taken, which needn't be the lowest in the cell. Where hops were searched, it then settled, step by step, into any lower minimum that it reaches with its electrons kept, either over less than 0.2 eV or, if that minimum is no hop away, by a way no higher than its lowest hop. Values are for the settled form unless they say otherwise. A vacancy lies at that O site of the perfect film which is left over when all O are matched to those by the least movement, so it can move while trapped electrons stay on some of the same metals. An ionised one often settles at another site, and its main level then includes that move. Annealing, which wasn't done, would let an ionised one find lower sites and the glass close up further about it, and so raise its levels. Where no other start held two electrons, some moved metals or an O by 1 to 3 Å to make room for them, and how fast such a form arises is unknown. A formation energy has the Fermi level at the conduction edge, counts O from ½O₂ and H from ½H₂ at rest, and has Kumagai and Oba's correction for a charge's images. A level (q/q′) is the Fermi level at which those charges tie. Levels are counted from the same method's conduction edge in the perfect cell, with its atoms at rest, so a negative one is in the gap and a positive one in the band. That edge is at Γ, from a 2×2×2 mesh. Electrons that spread over more than a quarter of the atoms are the band's, and give no value. Atoms' shares and charges, lengths and harmonic wavenumbers are r²SCAN's. A free energy adds the ideal gas and three modes for each atom that comes or goes, and no other change in the film's vibrations or edges. To see whether the glass itself had relaxed, each full shell's form was undone, with any missing O put back in the best of up to 25 holes. A form one hop away wasn't, and may include such a gain. It's the end of one of the lowest few hops, and others may end lower. A metal counts as bonded to O and to H within 2.6 and 2.35 Å for Sn. A bond to O is broken or made if it passes that by 0.15 Å on both sides. Coordinates are in Å from the O, the vacant site, the H or the middle of two H.", "film's_making": "The film is modelled by 6 cubic and periodic cells of 156 atoms, with no surface and no hydrogen of their own. They're fully oxidised (Sn at +4), so no cation dopes them, and they have no carriers. A learned potential cooled each from a melt, at 30 K/ps from 1,900 to 700 K, at no pressure. r²SCAN relaxed the cells to zero pressure, though a cube keeps a shear stress, mostly of 1 to 2 GPa, and aged them: it put a vacancy (neutral, and +2) or a proton at each O, or a hydride beside each metal atom, relaxed, undid that and relaxed again, and kept forms that were over 0.04 eV lower with no O–O or metal–metal bond. A wider search can still find lower ones. A sputtered or ALD film isn't made so, and its structure may differ.", "known_errors": "A random sample of defects was repeated, across some tens of amorphous oxides of In or Sn with various other cations. At the same structures, 34 r²SCAN levels differed in VASP by 0.03 eV, and 70 formation energies by 0.05 (root mean squares; 2 and 4% of the gap). From each method's conduction edge, 136 levels lay on average 0.53 eV higher in r²SCAN than in the RPA with G₀W₀'s edge, and 0.38 higher in HSE06 (20 and 14% of G₀W₀'s gap). DD-PBE0's and HISS's differed from the RPA's by 2 and 4% of it (root mean squares), though their gaps are 19 and 23% wider. None of those was a one-electron level, or that of a hydroxyl's own search. The following tests are of the same methods in amorphous In–Ga–Zn oxides, and not in this film. At 34 sites r²SCAN's search was repeated with twice the effort and another seed. Of their 60 forms, 49 kept their energy within 0.05 eV. Seven came out lower, by up to 0.4 eV (about 30% of r²SCAN's gap), and four higher, by up to 0.75. Forms in five compositions were relaxed again in cells eight times as large, in r²SCAN at the lower cutoff and with no new search. Some bare vacancies then gave their electrons to the band, and fell by 0.4 to 1.5 eV (30% of r²SCAN's gap or more), so the small cell can hold forms that a film wouldn't. They were all three neutral ones whose filled level lay within 0.3 eV of the conduction edge, three of 13 from there to 0.7, and seven of nine at +1 within 0.6, but none of 13 deeper forms. With electrons kept at the defect, 39 levels moved by 0.05 eV (root mean square; 4% of that gap), and 81 formation energies by 0.06, but 20 others, in which more than five atoms move over 0.5 Å, by 0.18 (15%). Where the ionised vacancy barely stays at its site, how far it settles depends on the search. ", "lab_check": "Nothing that this method gives for defects in this film has been checked against measurements. Against six measured amorphous oxides with Sn or Mg, HSE06's gaps were on average 31% too narrow, and HISS's and DD-PBE0's 12 and 15% off (root mean squares). What follows is of the same method in oxides of In, Ga and Zn alone. We found no measured thermodynamic level or formation energy of this defect in an amorphous film, so those and their trends with composition are unchecked. In crystalline ZnO, each method makes the vacancy deep, with no stable +1 charge, as is observed. Its filled level's depth there was 32% (1.0 eV) less than its absorption peak's energy in HSE06, which misses our bar of 0.8 eV, and 9 to 11% less in DD-PBE0 and HISS. With no bar set, 53 neutral vacancies' filled levels in amorphous InGaZnO₄ were compared with the mean optical depths of states in two sorts of transistor, which were put down to vacancies only by comparison with DFT. On average HSE06's were 17 and 31% too shallow, DD-PBE0's 36 and 13% too deep, and HISS's within 15%. HSE06's gap of amorphous InGaZnO₄ is 21% under measured ones, and DD-PBE0's and HISS's are 8 to 9% over.", "cell": {"atoms": "Sn52 O104", "side_Å": 12.68, "film's_density_g/cm³": 6.41}, "site": "cell 1, site 103 (Sn3), an O that was chosen at random, apart from its cell's others", "that_O_in_the_perfect_film": {"its_metals_(and_how_many_O_each_has)": "Sn at 2.06 Å (6 O), Sn at 2.07 Å (6 O), Sn at 2.22 Å (6 O)", "Bader_charge_e": -1.28, "electron's_potential_energy_over_the_mean_at_O_eV": -0.08, "atoms_within_3.5_Å_xyz": "O 0.00 0.00 0.00; Sn -2.04 -0.19 0.22; Sn 1.15 1.04 1.37; Sn 0.83 -0.37 -2.03; O -2.09 1.83 0.01; O -1.42 -2.39 0.26; O 2.11 -0.75 1.69; O 0.88 2.67 -0.07; O -0.22 1.15 -2.61; O 2.35 -1.21 -1.21; O 0.30 0.19 3.05; O -2.58 -0.85 -1.61; O -0.06 -2.06 -2.53; O -0.24 2.53 2.28; O -2.68 -0.18 2.15"}, "cell's_gap_eV": {"r²SCAN": 0.97, "HSE06": 1.98, "DD-PBE0": 2.77, "HISS": 2.97, "HSE06, relaxed": 2.14}, "calculated_static_permittivity_in_the_correction": 13.4, "charges": [{"charge": "+2", "starting_structures": "30, of which 3 went to another place or bonding", "has_settled_at_another_O_site": {"its_metals_(and_how_many_O_each_has)": "Sn at 2.03 Å (6 O), Sn at 2.10 Å (6 O), Sn at 2.12 Å (6 O)", "Bader_charge_e": -1.3, "electron's_potential_energy_over_the_mean_at_O_eV": 0.13}, "from_the_chosen_site_Å": 2.77, "film's_change": {"furthest_move": "O by 2.49 Å", "move_over_0.5_Å": "2 O and 3 Sn", "bonds_broken": "6 Sn–O", "bonds_made": "6 Sn–O"}, "atoms_within_3.5_Å_xyz": "O -0.45 1.97 0.64; Sn -2.07 0.84 0.21; O -2.11 -1.11 0.01; Sn -0.06 -2.48 0.26; O 1.81 -1.73 0.09; Sn 1.62 1.93 0.74; O 1.30 2.14 -1.36; O -1.96 0.36 2.21; O 1.78 0.66 2.31; O -0.62 -2.08 2.10; O 3.04 0.74 -0.05; O -0.57 -2.65 -1.65; O 1.85 -0.69 -2.55; O -2.14 1.91 -1.54", "formation_energy_eV": {"r²SCAN": 2.57, "HSE06": 2.54, "DD-PBE0": 3.24, "HISS": 3.55, "HSE06, relaxed": 2.61}, "of_which_the_images'_correction_in_r²SCAN_eV": 0.41, "a_lower_form_one_hop_away": {"hop": "the vacancy moves", "barrier_in_r²SCAN_eV": 0.46, "formation_energy_eV": {"r²SCAN": 1.74, "HSE06": 1.86, "DD-PBE0": 2.58, "HISS": 2.98, "HSE06, relaxed": 1.99}}, "formation_energy_at_the_chosen_site,_before_it_settles_eV": {"r²SCAN": 2.71, "HSE06": 2.68, "DD-PBE0": 3.38, "HISS": 3.67, "HSE06, relaxed": 2.78}}, {"charge": "+1", "starting_structures": "8, of which 8 gave electrons to the conduction band", "no_form": "r²SCAN found none here, and the hybrids weren't tried."}, {"charge": "0", "starting_structures": "31, of which 2 gave electrons to the conduction band", "trapped_electrons": {"of_the_highest_filled_level": "Sn with 4 O has 33% (and gains 0.97 e)"}, "film's_change": {"furthest_move": "O by 0.64 Å", "move_over_0.5_Å": "1 O and 2 Sn", "bonds_broken": "3 Sn–O", "bonds_made": "3 Sn–O"}, "atoms_within_3.5_Å_xyz": "Sn 1.43 0.90 1.20; O -1.42 -2.01 -0.01; O -0.29 1.07 -2.21; Sn -2.49 -0.16 0.16; Sn 0.97 -0.38 -2.29; O -2.03 1.78 0.15; O 2.01 -1.09 1.64; O 2.33 -1.21 -1.24; O 0.44 0.23 2.98; O 0.92 3.05 -0.17; O -0.07 -2.02 -2.62; O -2.79 -0.63 -1.76", "trapped_electrons'_Kohn–Sham_level_eV": {"r²SCAN": -0.29, "HSE06": -0.73, "DD-PBE0": -1.43, "HISS": -1.17, "HSE06, relaxed": -0.96}, "formation_energy_eV": {"r²SCAN": 3.23, "HSE06": 2.97, "DD-PBE0": 3.01, "HISS": 3.42, "HSE06, relaxed": 2.96}}], "level_(+2/0)_from_the_conduction_edge_eV": {"r²SCAN": 0.33, "HSE06": 0.22, "DD-PBE0": -0.11, "HISS": -0.06, "HSE06, relaxed": 0.18}, "that_level_with_the_lower_forms_one_hop_away_eV": {"r²SCAN": 0.74, "HSE06": 0.55, "DD-PBE0": 0.22, "HISS": 0.22, "HSE06, relaxed": 0.49}, "stable_charge_at_the_conduction_edge,_before_any_hop": {"r²SCAN": "+2", "HSE06": "+2", "DD-PBE0": "0", "HISS": "0", "HSE06, relaxed": "+2"}, "those_methods_agree_on_it": false, "levels_with_every_charge_at_the_chosen_site_eV": {"(+2/0)": {"r²SCAN": 0.26, "HSE06": 0.15, "DD-PBE0": -0.18, "HISS": -0.12, "HSE06, relaxed": 0.09}}, "notes": ["At charge 0, in r²SCAN, the highest filled level lies over the conduction edge or within 0.3 eV of it, so in a larger cell the band may take its electrons.", "At charge 0, r²SCAN's search found a way under 0.2 eV high on which it gives electrons to the conduction band.", "In DD-PBE0 and HISS, the other charge is the stable one after that hop."], "note_on_the_runs": "A run of rough relaxations has up to four, with the time of all and the steps of the longest.", "run_times": ["rough r²SCAN relaxations of a search, in our DFT code, 42 runs (155 to 156 atoms): 56 to 2,132 s each on 4 vCPUs (AMD EPYC, Intel Xeon).", "relaxations with a learned potential, and not DFT, 2 runs (155 atoms): 7 to 9 s each on one shared H100.", "r²SCAN relaxation and single point, in our DFT code, 5 runs (155 to 156 atoms): 160 to 398 s each on 8 vCPUs (AMD EPYC, Intel Xeon).", "single points in HSE06, DD-PBE0, HISS, with the search for lower states, in our DFT code, 4 runs (155 to 156 atoms): 40 to 55 s each on one H100.", "HSE06 relaxation and single point, in our DFT code, 4 runs (155 to 156 atoms): 20 to 28 s each on one H100.", "the molecule O₂ in each method, in our DFT code (2 atoms): 82 s on one H200.", "r²SCAN force constants by finite differences, in our DFT code (156 atoms): 157 s on 8 vCPUs (AMD EPYC).", "single points in r²SCAN, HSE06, DD-PBE0, HISS, with the search for lower states, in our DFT code (156 atoms): 149 s on one H100.", "single points in HSE06, with the search for lower states, in our DFT code (156 atoms): 34 s on one H100."]}